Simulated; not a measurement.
{"formula": "CaZnGe", "space_group": "P6_3/mmc", "property": "dilute substitutional solute", "of": {"solute": "Ga"}, "method": {"name": "r²SCAN supercell, relaxed in a fixed cell and corrected for its strain", "program": "dft", "known_error": "In pure non-magnetic metals, plain r²SCAN missed 22 measured heats of solution by 0.13 eV on average and up to 0.5, 32 changes of volume by 0.6 Å³ and up to 3.8, with transition metals' the worst, and 18 bindings with a vacancy by 0.07 eV and up to 0.2, and all three heats at saturation were 0.3 to 0.7 eV too high; no compound was checked."}, "notes": ["One atom of Ga took the place of one of Ge or Zn or Ca in a supercell of 48 atoms that repeats every 11.1 Å, and the atoms were relaxed in the fixed cell. Each of three unlike sites was calculated."], "caution": "The crystal's structure or ground state is in some doubt; see the notes after the results.", "values": {"replaces": "Ge", "heat_of_solution_from_its_element_eV": -0.6, "chemical_potential_of_the_replaced_atom_for_that_heat_from_its_element_eV": -1.14, "heat_of_solution_at_saturation_eV": 0.13, "change_of_volume_Å3_per_solute_atom": 1.5}, "structure": {"cell": {"a": 4.256, "c": 8.267}, "sites": [["Ca", "2a", 0, 0, 0], ["Zn", "2c", "1/3", "2/3", 0.25], ["Ge", "2d", "1/3", "2/3", 0.75]], "relaxed_in": "r²SCAN", "starting_structure": "a calculated one from the Materials Project"}, "ground_state": {"method": "r²SCAN", "program": "dft", "energy_above_hull_meV_per_atom": 0, "magnetic_order": "none"}, "notes_on_the_results": {"notes": ["Its heat of solution on Ge is −0.60 eV, counted from α-Ga (space group Cmce), so dissolving it gives off heat. That is for the growth of the host that favours the solute most, with a chemical potential, counted from the element at 0 K, of −1.14 eV for Ge, in equilibrium with solid Ca₂Ge from the Materials Project and solid CaZn₂ from the Materials Project. The heat would be −0.10 eV on Zn and 1.25 eV on Ca, in the growth that favours each. So those differences needn't be site preferences. The Ga prefers the site of Ge to that of Zn by 0.64 eV where the host is grown poorest in Ge, the site of Ge to that of Zn by 0.22 eV where it is poorest in Zn, and the site of Zn to that of Ge by 0.37 eV where it is poorest in Ca. At saturation the heat on Ge is 0.13 eV, with chemical potentials, counted from the elements at 0 K, of −0.61 eV for Ga and −1.01 eV for Ge, in equilibrium with solid CaZnGa from our own calculations. That heat depends on how stable solid CaZnGa really is, for which only a predicted structure was used. The higher the heat at saturation, the less dissolves.", "With the Ga on Ge, relaxing moves the nearest atoms: 3 Zn by 0.02 Å inwards. The Ga stays on the site, and as nearest neighbours has 3 Zn at 2.44 Å. By the cell's stress and the host's bulk modulus, each atom of Ga would swell the crystal by 1.5 Å³, or 7% of a mean atom's volume. This state has no moments, and no run started with one on the solute.", "On Zn the Ga would change the volume by −0.2 Å³, and has 3 Ge at 2.46 Å. On Ca it would change the volume by −1.9 Å³, and has 6 Zn at 3.14 Å and 6 Ge at 3.26 Å.", "No site between the atoms was calculated. Each cell was relaxed again after the Ga had been pushed 0.3 Å off its place, so that no symmetry could hold it. That gained no more than 0.02 eV. A lower form may still have been missed. Zero-point motion and the entropy of vibrations are left out.", "The remaining notes are on the crystal's structure and ground state.", "Learned potentials relaxed some other structures of this formula and put them higher, and DFT didn't calculate them, so one may still be lower."]}, "run_times": {"this_property": ["Choice of a supercell: 2 s on 16 vCPUs (AMD EPYC).", "r²SCAN single point, 3 runs (6 atoms, 1,152 k-points): 22 to 23 s each on 4 vCPUs (AMD EPYC), summing to 68 s.", "r²SCAN single point, 3 runs (48 atoms, 144 k-points): 90 to 99 s each on 16 vCPUs (AMD EPYC), summing to 4.8 min.", "r²SCAN relaxation in a fixed cell, 9 runs (48 atoms, 16 k-points): from 26 s (4 steps) to 66 s (5 steps) on 16 vCPUs, summing to 5.9 min.", "Together these used 2.9 vCPU-hours.", "Its runs, timed or not, include those on the perfect crystal, but not any shared ones behind its elements' energies and its competing phases."]}}